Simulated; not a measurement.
{"formula": "SmAlO3", "space_group": "Pnma", "property": "the elastic constants, and the bulk, shear and Young's moduli", "method": {"name": "small strains, starting from the crystal as relaxed in optB86b-vdW", "program": "VASP 6.6.1", "run_in": "optB86b-vdW", "as_run": ["VASP strained the relaxed crystal, in optB86b-vdW."], "in_general": "The cell is strained slightly along each independent direction, its atoms are relaxed, and the elastic constants are read from the stresses, in the ground state's own method and magnetic order. The moduli are Hill's means for a dense polycrystal at 0 K. They say how a perfect crystal gives at first, and nothing of when it yields or breaks. Our DFT code, VASP or ABINIT gives the forces and stresses, and our own scripts fit the constants to them. Outside our DFT code they also relax the atoms, and they correct VASP's stress for its cutoff.", "caveats": ["Our PAW files hold the 4f electrons of Sm in the core, as those of a trivalent ion, so its 4f moments and levels are left out unless a method treats that shell by name."]}, "notes": ["VASP strained the relaxed crystal, in optB86b-vdW."], "structure": {"cell": {"a": 5.31, "b": 7.493, "c": 5.297}, "sites": [["Sm", "4c", 0.0314, 0.25, 0.4925], ["Al", "4a", 0, 0, 0], ["O", "4c", 0.489, 0.25, 0.5692], ["O", "8d", 0.2208, 0.537, 0.7215]], "relaxed_in": "optB86b-vdW", "starting_structure": "a measured one from the Crystallography Open Database"}, "values": {"bulk_modulus_in_GPa": 191, "shear_modulus_in_GPa": 117, "Young's_modulus_in_GPa": 292}, "notes_on_the_results": {"notes": ["Elastic constants in GPa (atoms relaxed under strains of about 1%, x along a and y in the plane of a and b): C₁₁ = 297, C₁₂ = 104, C₁₃ = 113, C₂₂ = 324, C₂₃ = 148, C₃₃ = 382, C₄₄ = 141, C₅₅ = 99.1, C₆₆ = 143.", "A polycrystal, by Hill's mean: bulk modulus 191 GPa, shear modulus 117 GPa, Young's modulus 292 GPa, Poisson's ratio 0.24."]}, "run_times": {"this_calculation": ["The learned potential PET-OMat, finite-difference Hessian to precondition DFT's relaxation, 7 runs (20 atoms): 13 to 15 s each on 4 vCPUs (Intel Xeon), summing to 98 s.", "VASP, optB86b-vdW relaxation in a fixed cell for the elastic constants, 7 runs (20 atoms, 96 k-points): from 81 s to 4.3 min (both of those: 3 steps) on 32 vCPUs, summing to 17 min.", "Together these used 9.2 vCPU-hours."]}}